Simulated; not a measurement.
{"formula": "Pd2Ag3Au2", "space_group": "C2/m", "property": "plasma frequency and Fermi velocity", "method": {"name": "r²SCAN", "program": "The DFT code and BoltzTraP2 26.3.1", "known_error": "In our tests on 28 metals, its plasma frequencies missed the measured ones by 13% in the median and were mostly too high, most of all in the magnets Fe and FeSn, at 1.7 and 2.6 times the measured."}, "notes": ["BoltzTraP2 interpolated the bands from 3784 irreducible k-points. The sums over the Fermi surface are at 300 K, without spin–orbit coupling. The plasma frequency is Drude's, unscreened. All electrons are taken to have one mean free path λ, which isn't calculated. Correlations that make electrons heavier are left out."], "structure": {"cell": {"a": 9.015, "b": 4.074, "c": 6.389, "beta": 98.43}, "sites": [["Pd", "4i", 0.286, 0, 0.8596], ["Ag", "2a", 0, 0, 0], ["Ag", "4i", 0.1437, 0, 0.4283], ["Au", "4i", 0.4268, 0, 0.2814]], "relaxed_in": "r²SCAN", "starting_structure": "a calculated one from the Alexandria database"}, "values": {"plasma_frequency_eV": 5.93, "rms_fermi_velocity_1e5_m_per_s": 8.62, "resistivity_times_mean_free_path_1e-16_ohm_m2": 13.0, "lowest_plasma_frequency_eV": 5.18, "highest_plasma_frequency_eV": 6.77, "resistivity_times_mean_free_path_along_best_axis_1e-16_ohm_m2": 10.9, "resistivity_times_mean_free_path_along_worst_axis_1e-16_ohm_m2": 15.4}, "ground_state": {"method": "r²SCAN", "program": "dft", "energy_above_hull_meV_per_atom": 3, "magnetic_order": "none"}, "notes_on_the_results": {"notes": ["The plasma frequency is 6.77 eV at 3° from [101], 5.72 at 22° from [10−1] and 5.18 along b, with a root mean square of 5.93. On their own k-mesh, these sums have 0.30 states per eV and atom at the Fermi level.", "The resistivity times λ is 10.9 × 10⁻¹⁶ Ω m² along [101], 13.6 at 18° from [10−1] and 15.4 along b, with a harmonic mean of 13.0."]}, "run_times": {"this_property": ["r²SCAN single point with band energies, 10 runs (7 atoms, 400 k-points): from 10 s (bands at 199 k-points) to 22 s (bands at 1,262 k-points) on 16 vCPUs (AMD EPYC), summing to 2.6 min.", "BoltzTraP2, band interpolation and Boltzmann transport, 3 runs (7 atoms, 4 bands): from 11 s (199 irreducible k-points) to 12 s (518 irreducible k-points) on 4 vCPUs (AMD EPYC), summing to 34 s.", "BoltzTraP2, band interpolation and Boltzmann transport (7 atoms, 4 bands, 3,784 irreducible k-points): 45 s on 32 vCPUs (AMD EPYC).", "Together these used 67 vCPU-minutes."]}}